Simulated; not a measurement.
{"formula": "Zn2Ge2AsP3", "space_group": "C2", "property": "relaxed structure and formation energy", "method": {"name": "r²SCAN", "program": "dft", "known_error": "On compounds other than oxides and halides in our tests, it missed measured formation enthalpies by 0.06 eV per atom and volumes by 1.6% on average. Its competing phases and elements may have used any of our builds. Put on one zero, their energies agreed within 0.13 meV per atom in nine of ten, but about one magnetic run in fifty ended in another state."}, "notes": ["A learned potential took the relaxation's first steps, and DFT finished it. No distortion of lower symmetry was looked for, except any that an order of spins or orbitals brings, so the crystal may be unstable against one.", "The hull is built from a list of measured and predicted phases of these elements, in the same method. Most of those were relaxed by a learned potential and then loosely by DFT, which in a few left the potential's cell as it was.", "A label such as P1 counts that element's sites, in the structure's order.", "The formation energy is relative to hcp Zn, diamond Ge, black As (not its usual form) and black P (measured enthalpies usually start from red P or else from white P, which lies higher).", "Our list of phases has no other structure of this formula, so none was compared.", "The gap in r²SCAN is typically 20 to 30% too narrow, by our tests."], "structure": {"cell": {"a": 12.142, "b": 5.493, "c": 5.511, "beta": 116.76}, "sites": [["Zn", "4c", 0.1291, 0, 0.8699], ["Ge", "4c", 0.1263, 0.5134, 0.381], ["As", "2a", 0, 0.2564, 0], ["P", "2b", 0, 0.7553, 0.5], ["P", "4c", 0.2501, 0.2594, 0.7441]], "relaxed_in": "r²SCAN", "before_relaxation": {"source": "a calculated one from the Open Quantum Materials Database", "space_group": "C2", "cell": {"a": 12.257, "b": 5.553, "c": 5.565, "beta": 116.73}, "sites": [["Zn", "4c", 0.1287, 0, 0.8705], ["Ge", "4c", 0.1268, 0.5144, 0.383], ["As", "2a", 0, 0.2569, 0], ["P", "2b", 0, 0.7574, 0.5], ["P", "4c", 0.25, 0.2589, 0.7456]]}}, "values": {"formation_energy_eV_per_atom": -0.271, "energy_above_hull_meV_per_atom": 4, "cohesive_energy_eV_per_atom": 3.24, "band_gap_eV": 1.34, "gap_is_direct": false, "least_direct_gap_eV": 1.52, "density_g_per_cm3": 4.49, "volume_Å3_per_atom": 20.51, "magnetic_order": "none", "dimensions_of_bonding": 3, "is_polar": true, "nearest_neighbours_Å": {"Ge–P": 2.34, "Zn–P": 2.35, "Ge–As": 2.42}, "neighbours": {"Zn": "3 P (1 at 2.35, 1 at 2.36 and 1 at 2.37 Å) and 1 As at 2.44 Å [ZnP₃As tetrahedron, angles 106 to 113°]", "Ge": "3 P (2 at 2.34 and 1 at 2.35 Å) and 1 As at 2.42 Å [GeP₃As tetrahedron]", "As": "2 Ge at 2.42 Å and 2 Zn at 2.44 Å", "P1": "2 Ge at 2.34 Å and 2 Zn at 2.35 Å", "P2": "2 Ge at 2.34 and 2.35 Å and 2 Zn at 2.36 and 2.37 Å"}, "shortest_distances_of_other_pairs_Å": {"Zn–Ge": 3.78, "Zn–Zn": 3.8, "Ge–Ge": 3.84}, "lowest_mixture_of_other_formulas": [{"formula": "ZnGeP2", "space_group": "I-42d", "share_of_atoms": 0.75, "formation_energy_eV_per_atom": -0.29, "structure_is_from": "the Materials Project"}, {"formula": "ZnGeAs2", "space_group": "I-42d", "share_of_atoms": 0.25, "formation_energy_eV_per_atom": -0.229, "structure_is_from": "the Materials Project"}], "energy_above_that_mixture_meV_per_atom": 4}, "notes_on_the_results": {"notes": ["Through its 1 As and 3 P, Zn shares corners with 4 Zn (Zn–P/As–Zn 107 to 110°) and 8 Ge. Through its 1 As and 3 P, Ge shares corners with 8 Zn and 4 Ge (Ge–P/As–Ge 109 to 111°).", "No moments survive from a start with parallel spins.", "The band gap is indirect, from Γ to the zone-boundary point k = (0.5, 0.5, −0.5). The least direct gap lies at Γ. Here k is in the reciprocal axes of the conventional cell."]}, "run_times": {"relaxation_and_ground_state": ["The learned potential PET-MAD, first guess at the structure, which DFT may not use (8 atoms): 14 s on 4 vCPUs (AMD EPYC).", "r²SCAN single point, 2 runs (8 atoms): 13 s (60 k-points, spin-polarised) and 18 s (245 k-points) on 4 vCPUs (Intel Xeon 6975P-C).", "r²SCAN relaxation (8 atoms, 60 k-points, 5 steps): 14 s on 4 vCPUs (Intel Xeon 6975P-C).", "r²SCAN single point with band energies, 3 runs (8 atoms, 60 k-points): from 8 s (bands at 36 k-points) to 23 s (bands at 111 k-points) on 4 vCPUs, summing to 39 s.", "Together these used 6.5 vCPU-minutes."]}}